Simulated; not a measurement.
{"formula": "P2S3", "space_group": "P2_1/c", "property": "orbital make-up of the electronic states", "method": {"name": "r²SCAN+rVV10, with Löwdin's projections of the states", "program": "our DFT code", "known_error": "In our tests on 61 crystals, our DFT code and VASP agreed within 0.05 eV on a centre and 1 point on a share nine times in ten, but another choice of orbitals often changes a share by 10 to 60% of itself, and typically moves a centre by 0.1 eV, or by 0.3 for an early metal's d and 0.7 for a metal's p."}, "notes": ["Our DFT code projects the states on free atoms' orbitals, made orthogonal by Löwdin's method, and our own script averages over energy, so counts and shares are approximate.", "A shell's centre is the mean energy of the middle 80% of its filled states, over all its element's atoms, and its marks are the means around their 10% and 90% points. Its count includes its share of the bonds, so a formally empty shell has one too.", "Energies are from the valence-band top, and states are counted down to −17 eV. A shell may have gaps between its marks, so its centre is a mean and needn't be a level. Weight in a distant band can pull a mark far out, and the centre too.", "The shares of the highest filled and the lowest empty state are means over any states that are degenerate with them. Those within 0.3 eV can differ, since a flatter band nearby can outweigh that state.", "The rest of the states lies in shells that aren't named, such as most elements' outer s, or in no orbital, as between the atoms.", "The remaining notes are on the crystal's structure and ground state.", "A crystal with this formula and space group has been made, but this one began from another, predicted structure, and needn't have the same arrangement of atoms.", "The gap in r²SCAN+rVV10 is typically 20 to 30% too narrow, by our tests."], "values": {"filled_shells": {"P 3p": {"electrons_per_atom": 2.9, "centre_eV": null, "lower_mark_eV": null, "upper_mark_eV": -0.6}, "S 3p": {"electrons_per_atom": 4.3, "centre_eV": -2.97, "lower_mark_eV": -7.6, "upper_mark_eV": -0.5}}, "shares_within_0.3_eV_of_the_valence_band_top_percent": {"S 3p": 67, "P 3p": 21, "the rest": 11}, "shares_within_0.3_eV_of_the_conduction_band_bottom_percent": {"P 3p": 40, "S 3p": 34, "the rest": 26}, "shares_of_the_highest_filled_state_percent": {"S 3p": 70, "P 3p": 18, "the rest": 11}, "shares_of_the_lowest_empty_state_percent": {"P 3p": 38, "S 3p": 36, "the rest": 26}}, "structure": {"cell": {"a": 4.373, "b": 9.608, "c": 11.587, "beta": 111.59}, "sites": [["P", "4e", 0.1093, 0.1834, 0.4851], ["P", "4e", 0.3926, 0.1978, 0.7704], ["S", "4e", 0.1519, 0.6313, 0.597], ["S", "4e", 0.2947, 0.1126, 0.3492], ["S", "4e", 0.5112, 0.2096, 0.1237]], "relaxed_in": "r²SCAN+rVV10", "starting_structure": "a calculated one from the Alexandria database"}, "ground_state": {"method": "r²SCAN+rVV10", "program": "our DFT code", "energy_above_hull_meV_per_atom": 26, "magnetic_order": "none"}, "notes_on_the_results": {"notes": ["Part of P 3p lies far down, among the s bands, which pull its lower mark down to −12.9 eV, and can pull its centre too, which comes out at −4.54 eV, so neither is given as a value.", "The remaining notes are on the crystal's structure and ground state.", "Another structure of this formula, one from the Materials Project in space group P2_1/c too, made of separate P₄S₆ molecules, lies 16 meV per atom below the crystal."]}, "run_times": {"this_property": ["Our DFT code, r²SCAN+rVV10 single point with density of states (20 atoms, 54 k-points, 468-point k-mesh for the density of states): 39 s on 16 vCPUs (AMD EPYC)."]}}